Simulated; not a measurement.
{"formula": "BaRhPuS3", "space_group": "Cmcm", "property": "electric field gradients and quadrupole couplings", "method": {"name": "r²SCAN", "program": "dft", "known_error": "In our tests on 74 crystals, none a known magnet or with a U, 83 quadrupole couplings lay typically 10% from the measured ones, but small ones can be far off, and in four salts with nearly degenerate d orbitals Fe's Mössbauer splittings were mostly 1.6 to 3 times too large."}, "notes": ["The gradients are for atoms at rest. Vzz is the tensor's principal value of largest size. A coupling is the size of eQVzz/h, for the isotope's tabulated quadrupole moment Q (Stone, IAEA, INDC(NDS)-0833, 2021). A site's number counts its element's sites in the structure's order.", "Spin–orbit coupling is left out, which can move the gradients at and beside Pu. In our tests it moved some heavy elements' by next to nothing, and Bi's in Bi₂Se₃ by over half.", "The gradients are those of the magnetic state, whose order, uneven filling of the orbitals or slight distortion can give a site a gradient or an asymmetry that the structure's symmetry forbids. Where it makes a site's atoms differ, the largest is given. An NQR line leaves out the hyperfine field of that order, which would split it.", "The remaining notes are on the crystal's structure and ground state.", "A partly filled 5f shell has several states in r²SCAN, and a calculation can end in one that is up to 0.1 eV per atom above the lowest, with another gap and another ranking of the magnetic orders. In our tests, r²SCAN's volumes for metals with moments on plutonium ran from 6% too small to 10% too large.", "The ground state's moments on plutonium are the spins alone, without the orbital moments that spin–orbit coupling brings. The real moments on plutonium, and their order, may be quite different, and in many such metals they vanish.", "DFT can miss strong correlation in the 5f bands of plutonium, so the real states at the Fermi level may be quite different.", "r²SCAN can give a metal moments that are too large, or that the real one lacks, and can choose the wrong order."], "caution": "Some of these results are doubtful; see the notes after them.", "values": {"sites": {"Ba": {"Vzz_1e21_V_per_m2": -4.24, "asymmetry": 0.74, "isotope": "137Ba", "quadrupole_coupling_size_MHz": 24.2, "highest_NQR_line_MHz": 13.2}, "Rh": {"Vzz_1e21_V_per_m2": -9.26, "asymmetry": 0.84}, "Pu": {"Vzz_1e21_V_per_m2": null}, "S1": {"Vzz_1e21_V_per_m2": 7.65, "asymmetry": 0.78, "Vzz_axis": "along a", "isotope": "33S", "quadrupole_coupling_size_MHz": 12.8, "highest_NQR_line_MHz": 7.04}, "S2": {"Vzz_1e21_V_per_m2": 5.35, "asymmetry": 0.15, "Vzz_axis": "towards a neighbouring Rh", "isotope": "33S", "quadrupole_coupling_size_MHz": 8.98, "highest_NQR_line_MHz": 4.51}}}, "structure": {"cell": {"a": 3.886, "b": 14.009, "c": 10.168}, "sites": [["Ba", "4c", 0, 0.2567, 0.25], ["Rh", "4c", 0, 0.526, 0.25], ["Pu", "4a", 0, 0, 0], ["S", "4c", 0, 0.9321, 0.25], ["S", "8f", 0, 0.3652, 0.5624]], "relaxed_in": "r²SCAN", "starting_structure": "a calculated one from the Alexandria database"}, "ground_state": {"method": "r²SCAN", "program": "dft", "energy_above_hull_meV_per_atom": 68, "magnetic_order": "antiferromagnetic", "kind_of_order_is_decided_in_this_method": false}, "notes_on_the_results": {"notes": ["In 10²¹ V/m², Vzz comes out as +9.77 (asymmetry 0.68) at Pu. That isn't given as a value, since the f shell may be partly filled, and this calculation can't be relied on for which of its orbitals are filled.", "By Löwdin's projections, S1's p orbital along the axis of Vzz holds 1.37 electrons, and the two across it 1.52 each on average; S2's p orbital along the axis of Vzz holds 1.48 electrons, and the two across it 1.55 each on average. These counts move charge from anions to cations, so they compare only between sites with like neighbours, and to about 0.03 electron. In our tests an imbalance of under 0.2 electron followed the gradient poorly.", "At Ba and Rh, a coarser mesh of k-points may change the gradient by up to a quarter, or by 0.04 × 10²¹ V/m² where it is small.", "Where the asymmetry is near 1, Vzz's sign and axis say little.", "The remaining notes are on the crystal's structure and ground state.", "The magnetic order is undecided, since the lowest states are too close to rank with confidence."]}, "run_times": {"this_property": ["r²SCAN single point with electric field gradients, 2 runs (24 atoms, spin-polarised): 36 s (168 k-points) and 62 s (360 k-points) on 16 vCPUs (AMD EPYC).", "r²SCAN single point (24 atoms, 216 k-points, spin-polarised): 51 s on 16 vCPUs (AMD EPYC).", "Together these used 40 vCPU-minutes."]}}